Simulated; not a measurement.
{"formula": "BaCaPt4", "space_group": "F-43m", "property": "orbital make-up of the electronic states", "method": {"name": "r²SCAN, with Löwdin's projections of the states", "program": "our DFT code", "known_error": "In our tests on 61 crystals, our DFT code and VASP agreed within 0.05 eV on a centre and 1 point on a share nine times in ten, but another choice of orbitals often changes a share by 10 to 60% of itself, and typically moves a centre by 0.1 eV, or by 0.3 for an early metal's d and 0.7 for a metal's p."}, "notes": ["Our DFT code projects the states on free atoms' orbitals, made orthogonal by Löwdin's method, and our own script averages over energy, so counts and shares are approximate.", "A shell's centre is the mean energy of the middle 80% of its filled states, over all its element's atoms, and its marks are the means around their 10% and 90% points. Its count includes its share of the bonds, so a formally empty shell has one too.", "Energies are from the Fermi level, and states are counted down to −12 eV, or −17 for Ba 5p. A shell may have gaps between its marks, so its centre is a mean and needn't be a level. Weight in a distant band can pull a mark far out, and the centre too.", "Densities of states are of both spins, and are converged to about 5%, except beside narrow peaks and in dips. Those at the Fermi level are averaged over about 0.1 eV, so beside a steep edge they take in its tail.", "The rest of the states lies in shells that aren't named, such as most elements' outer s, or in no orbital, as between the atoms. Most metals' empty p shells aren't projected on, so their neighbours' counts and shares take in part of that weight.", "The empty d shells of Ba and Ca are projected on for the shares, and not for the counts.", "The d shells of Ba and Ca are wide enough to take in part of the neighbours' states, so their weight at the Fermi level can be too high.", "These states are calculated without spin–orbit coupling, which would split Ba 5p and Pt 5d."], "structure": {"cell": {"a": 7.832}, "sites": [["Ba", "4a", 0, 0, 0], ["Ca", "4c", 0.25, 0.25, 0.25], ["Pt", "16e", 0.6245, 0.6245, 0.6245]], "relaxed_in": "r²SCAN", "starting_structure": "a calculated one from the Alexandria database"}, "values": {"filled_shells": {"Ba 5p": {"electrons_per_atom": 5.9, "centre_eV": -13.41, "lower_mark_eV": -13.5, "upper_mark_eV": -11.5}, "Pt 5d": {"electrons_per_atom": 9.2, "centre_eV": -3.23, "lower_mark_eV": -5.1, "upper_mark_eV": -1.5}}, "states_at_the_fermi_level_per_eV_per_atom": 0.75, "mean_states_per_eV_per_atom_in_ranges_from_the_fermi_level": {"−1.5 to 0 eV": 0.49, "−0.3 to 0 eV": 0.42, "0 to 0.3 eV": 0.8, "0 to 1.5 eV": 0.45}, "shares_at_the_fermi_level_percent": {"Pt 5d": 51, "Ba 5d": 15, "Ca 3d": 6, "the rest": 29}, "states_at_the_fermi_level_per_eV_per_atom_of_its_element": {"Ba 5d": 0.67, "Ca 3d": 0.26, "Pt 5d": 0.57}}, "ground_state": {"method": "r²SCAN", "program": "our DFT code", "energy_above_hull_meV_per_atom": 50, "magnetic_order": "none"}, "notes_on_the_results": {"notes": ["Within 1.5 eV of the Fermi level the density of states, per eV and atom and averaged over about 0.1 eV, is highest (1.29) at −1.45 eV. Within 1.5 eV of the Fermi level it is lowest (0.16) at +0.65 eV."]}, "run_times": {"this_property": ["Our DFT code, r²SCAN single point with density of states, 2 runs (6 atoms, 8×8×8 k-mesh, 15×15×15 k-mesh for the density of states): 23 s each on 4 vCPUs (AMD EPYC).", "Of these, the runs added for the analysis of the shells (methods run: r²SCAN) used 92 vCPU-seconds.", "Of these, the runs added for the analysis of the Fermi level (methods run: r²SCAN) used 92 vCPU-seconds.", "A calculation may also rest on runs that weren't added for it."]}}